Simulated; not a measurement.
{"formula": "BaTaVO6", "space_group": "P3", "property": "infrared spectrum", "method": {"name": "r²SCAN, from the harmonic vibrations at Γ and the Born charges", "program": "dft", "known_error": "In our tests of r²SCAN on 200 measured infrared and Raman lines of 41 crystals, half of the frequencies were within 1.6% and nine in ten within 7%, soft ones worst, but no intensity was compared with a measurement."}, "notes": ["By symmetry, the optical modes are 8A + 8E, seen in both Raman and infrared spectra.", "Only a few kinds of bond are examined in naming a mode's motion, so it may also stretch others.", "The lines are at their harmonic, transverse frequencies. Stability away from Γ wasn't calculated. Intensities are areas, averaged over directions and for a mole of the formula as it's written. A relative one has the largest as 100. Brackets give the direction of the field that is absorbed. Only the main shares of the kinetic energy are given.", "The values leave out spin–orbit coupling.", "The remaining notes are on the crystal's structure and ground state.", "In our tests on thirteen oxides of pentavalent V, the gap in r²SCAN was from 13% narrower than the measured one to 30% wider, and more often wider."], "values": {"infrared_active_lines": 16, "strongest_line_cm-1": 590, "its_intensity_km_per_mol": 4378, "total_intensity_km_per_mol": 9999, "highest_polar_longitudinal_frequency_cm-1": 832, "lines": [{"frequency_cm-1": 85, "symmetry": "E (⊥ c)", "relative_intensity": 5, "raman_active": true, "kinetic_energy": "Ba 69%, Ta 16%"}, {"frequency_cm-1": 106, "symmetry": "A (∥ c)", "relative_intensity": 3, "raman_active": true, "kinetic_energy": "Ba 61%, O 26%"}, {"frequency_cm-1": 153, "symmetry": "A (∥ c)", "relative_intensity": 0, "raman_active": true, "kinetic_energy": "Ta 40%, V 35%, O 23%"}, {"frequency_cm-1": 186, "symmetry": "E (⊥ c)", "relative_intensity": 0, "raman_active": true, "kinetic_energy": "O 79%"}, {"frequency_cm-1": 218, "symmetry": "A (∥ c)", "relative_intensity": 0, "raman_active": true, "kinetic_energy": "O 95%"}, {"frequency_cm-1": 231, "symmetry": "E (⊥ c)", "relative_intensity": 51, "raman_active": true, "kinetic_energy": "O 76%, Ta 19%"}, {"frequency_cm-1": 254, "symmetry": "A (∥ c)", "relative_intensity": 1, "raman_active": true, "kinetic_energy": "O 75%, V 19%"}, {"frequency_cm-1": 295, "symmetry": "E (⊥ c)", "relative_intensity": 26, "raman_active": true, "kinetic_energy": "O 60%, V 28%"}, {"frequency_cm-1": 382, "symmetry": "E (⊥ c)", "relative_intensity": 13, "raman_active": true, "kinetic_energy": "O 90%"}, {"frequency_cm-1": 485, "symmetry": "A (∥ c)", "relative_intensity": 7, "raman_active": true, "kinetic_energy": "O 89%", "motion": "stretches V–O"}, {"frequency_cm-1": 531, "symmetry": "E (⊥ c)", "relative_intensity": 5, "raman_active": true, "kinetic_energy": "O 94%"}, {"frequency_cm-1": 557, "symmetry": "A (∥ c)", "relative_intensity": 12, "raman_active": true, "kinetic_energy": "O 78%, V 16%"}, {"frequency_cm-1": 590, "symmetry": "E (⊥ c)", "relative_intensity": 100, "raman_active": true, "kinetic_energy": "O 83%, V 15%", "motion": "stretches V–O"}, {"frequency_cm-1": 691, "symmetry": "E (⊥ c)", "relative_intensity": 0, "raman_active": true, "kinetic_energy": "O 87%"}, {"frequency_cm-1": 744, "symmetry": "A (∥ c)", "relative_intensity": 1, "raman_active": true, "kinetic_energy": "O 97%", "motion": "stretches V–O"}, {"frequency_cm-1": 815, "symmetry": "A (∥ c)", "relative_intensity": 4, "raman_active": true, "kinetic_energy": "O 97%"}]}, "structure": {"cell": {"a": 5.196, "c": 5.696}, "sites": [["Ba", "1a", 0, 0, 0], ["Ta", "1b", "1/3", "2/3", 0.4582], ["V", "1c", "2/3", "1/3", 0.5405], ["O", "3d", 0.398, 0.0158, 0.3049], ["O", "3d", 0.4083, 0.3977, 0.6917]], "relaxed_in": "r²SCAN", "starting_structure": "a calculated one from the Alexandria database"}, "ground_state": {"method": "r²SCAN", "program": "dft", "energy_above_hull_meV_per_atom": 78, "magnetic_order": "none"}, "notes_on_the_results": {"notes": ["The Born charges, as means over directions and each element's atoms, are 2.97 for Ba, 5.54 for Ta, 5.15 for V and −2.28 for O. A line's dipole needn't follow from the mean Born charges, since their principal values run from 2.43 to 7.10 for Ta, from 2.83 to 6.32 for V and from −4.09 to −0.85 for O."]}, "run_times": {"this_property": ["r²SCAN DFPT Γ-point phonons, permittivity and Born charges with their ground state (9 atoms, 135 k-points, further k-points of its own for the field's response): 31 s on 16 vCPUs (Intel Xeon)."]}}